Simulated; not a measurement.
{"step": "SiCl2I2* → SiClI2* + Cl*", "face": "Mo₃Si(110)", "about": "Part of a network of reactions for the thermal atomic layer deposition of Mo3Si on itself. The slab was cut from the crystal at rev-vdW-DF2's lattice (a = 4.891 Å), and is 6.7 Å thick, with its lowest 44% of atoms held and Si outermost. In rev-vdW-DF2 it had the lowest surface energy of 15 endings of 5 low-index faces that aren't polar, each in its smallest cell, at chemical potentials midway between those of the film's equilibria with its two neighbouring solids. In rev-vdW-DF2's tests of this slab with Cl, CO and an adatom, a finer k-mesh than the energies' moved an energy of adsorption by up to 0.008 eV (0.5%), a wider cell (where the site was the same) by 0.005 eV (0.3%), and more held layers by 0.05 eV (3.1%), where the percentages are of those energies' mean size.", "method": "Plane-wave PAW DFT in our DFT code. rev-vdW-DF2 made the structures and vibrations, from starts that learned potentials proposed, and r²SCAN+rVV10, optB88-vdW and RPBE are single points on those structures. optB88-vdW is close kin to rev-vdW-DF2, so their agreement shows little, and RPBE has no dispersion, so it binds large fragments too weakly. A star marks what is adsorbed. Each fragment is alone in its cell on a clean face, where a film that grows is crowded and rough. Energies are electronic, with no zero-point energy unless they say so. The slab is Mo48Si24, with its lowest 32 atoms held, in a cell of 1.35 nm² by 25 Å, with a dipole correction. Its k-mesh is 2×2 shifted for structures and 3×3 shifted for energies, which are extrapolated from a Gaussian smearing of 0.2 eV. Each energy had a search for lower electronic states. rev-vdW-DF2's also tested for a magnet, and the other methods have spin only where it found one. Wavenumbers are with the slab held still, so by the reduced mass the stretch of a bond to one of its atoms is too low, by up to about half where that atom is much the lighter. Reactants and products are each at their lowest found, and apart, from runs that aren't among those timed here. For a metal complex that any cycle doses, a whole silane, H2, O2, O3 and N2O, that is only among the forms in which it lands from the gas. Free molecules and solids were relaxed in rev-vdW-DF2 too, in cells and meshes of their own, and each method has one cutoff for them and the slab. Atoms count as bonded within 1.22 times the sum of their covalent radii plus 0.1 Å, and hollows of different stacking aren't told apart.", "search": "The learned potential PET-MAD began 18 scans and 40 guesses with the bonds half made, and refined the lowest, which it also tried at 24 other places. Another learned potential climbed from 32 copies of the lowest tops. DFT tried 2 of the lowest paths, and a lower one may exist. Moves between sites and conformers are taken to be faster than the step. One calculator jumped between all these structures, which is the likely cause of any warning on its trajectory's energy.", "known_errors": ["Against 15 barriers of small molecules on Ru, Rh, Ir and NiAl, derived from measurements (three are those of functionals that match molecular beams, one of them RPBE), the mean absolute error was 0.41 eV (46% of the mean size) in rev-vdW-DF2, 0.50 (55%) in r²SCAN+rVV10, 0.35 (39%) in optB88-vdW and 0.16 (18%) in RPBE. On average rev-vdW-DF2 put the 7 from the gas 0.56 eV (77%) too low, the 5 splittings on the surface 0.29 eV (31%) too low and the 3 recombinations 0.28 eV (22%) too high. In rev-vdW-DF2, 29 differences between them of over 0.2 eV (0.87 on average) were 58% off, and 86% had the right sign. So rev-vdW-DF2 missed our pass mark (0.2 eV and 25%, with differences under 50% off and 85% right in sign). RPBE met it. Trends between faces are barely tested. No measured case had a halogen, a precursor or a large ligand, or was on Mo or a silicide.", "A random 162 steps were searched again on PET-MAD alone, about three times as hard and from another seed. In rev-vdW-DF2 its top was over 0.1 eV lower (about 14% of a typical barrier) in 24, and that much higher in 11. Only 10 of the lower ones were converged saddles that lead to the products, and those were at most 0.5 eV lower.", "As a test of the program alone, VASP made r²SCAN+rVV10 single points on the same structures for 1099 steps of smaller fragments without spin. Its barriers differed from our DFT code's by a mean 0.004 eV (0.6% of their mean size), and by at most 0.03."], "outcome": "The top is a saddle that was converged on DFT's forces, with a negative curvature along its mode. DFT relaxations from its two sides gave the structures before and after it. Those could stop at 0.05 eV/Å, so either may be a shelf and no true minimum.", "top_above_the_reactants_eV": {"rev-vdW-DF2": 0.38, "r²SCAN+rVV10": 0.47, "optB88-vdW": 0.37, "RPBE": 0.42, "range": "0.10 eV, 24% of their mean size (0.10 eV without RPBE)"}, "top_above_the_free_molecule_eV": {"rev-vdW-DF2": -1.77, "r²SCAN+rVV10": -1.58, "optB88-vdW": -1.8, "RPBE": -0.18, "range": "1.62 eV, 122% of their mean size (0.22 eV without RPBE)", "signs": "agree"}, "reaction_energy_eV": {"rev-vdW-DF2": -0.37, "r²SCAN+rVV10": -0.34, "optB88-vdW": -0.36, "RPBE": -0.47, "range": "0.13 eV, 34% of their mean size (0.03 eV without RPBE)", "signs": "agree"}, "rates": {"about": "By transition-state theory, at kT/h over the highest in free energy of the top and the two sides, with no tunnelling, diffusion or count of equivalent paths. Where two fragments meet, a constant is per site, and is to be multiplied by both coverages. The adsorbate's atoms vibrate harmonically on a rigid slab, with imaginary modes and those under 50 cm⁻¹ raised to that, which understates the entropy of what is loosely bound.", "°C": [200, 300, 400], "forward": {"rev-vdW-DF2_zero_point_change_to_the_top_eV": -0.01, "rev-vdW-DF2_prefactor_over_the_top_at_300_°C_per_s": "2.0e+12", "log10_rate_constant_per_s": {"rev-vdW-DF2": [8.4, 9.1, 9.6], "r²SCAN+rVV10": [7.4, 8.3, 8.9], "optB88-vdW": [8.5, 9.2, 9.7], "RPBE": [7.9, 8.7, 9.2], "range": [1.1, 0.9, 0.8], "range_without_RPBE": [1.1, 0.9, 0.8]}}, "backward": {"rev-vdW-DF2_zero_point_change_to_the_top_eV": 0.0, "rev-vdW-DF2_prefactor_over_the_top_at_300_°C_per_s": "8.1e+11", "log10_rate_constant_per_s": {"rev-vdW-DF2": [3.9, 5.3, 6.3], "r²SCAN+rVV10": [3.3, 4.8, 5.8], "optB88-vdW": [4.2, 5.6, 6.5], "RPBE": [2.3, 4.0, 5.2], "range": [1.9, 1.6, 1.3], "range_without_RPBE": [0.9, 0.8, 0.7]}}, "from_the_gas": {"about": "Of an ideal gas that is trapped at every collision, and then either leaves or takes this step, on 15 sites a nm².", "collisions_per_site_and_s_at_10_Pa": [4300.0, 3900.0, 3600.0], "log10_chance_per_collision": {"rev-vdW-DF2": [0.0, 0.0, 0.0], "r²SCAN+rVV10": [0.0, 0.0, 0.0], "optB88-vdW": [0.0, 0.0, 0.0], "RPBE": [-3.8, -3.9, -4.0], "range": [3.8, 3.9, 4.0], "range_without_RPBE": [0.0, 0.0, 0.0]}}}, "in_rev-vdW-DF2": {"apart": {"SiCl2I2*": "Si to 1 Si; Cl to 1 Mo; I to 1 Mo (×2)", "Cl*": "Cl to 1 Mo and 1 Si", "SiClI2*": "Si to 1 Mo; I to 1 Mo (×2)"}, "along_the_path": {"before": {"eV_against_the_top_on_the_structures_mesh": -0.29, "parting_Si2–Cl3_Å": 2.21, "bonded": "Si to 1 Si; Cl to 1 Mo; I to 1 Mo (×2)"}, "top": {"eV_against_the_top_on_the_structures_mesh": 0.0, "parting_Si2–Cl3_Å": 2.56, "bonded": "Si to 1 Si; Cl to 1 Mo; I to 1 Mo (×2)"}, "after": {"eV_against_the_top_on_the_structures_mesh": -0.09, "parting_Si2–Cl3_Å": 3.15, "bonded": "Si to 1 Si; Cl to 1 Mo; I to 1 Mo (×2)"}}, "at_the_top": {"bonds_to_the_slab_Å": {"Si2–Si(s)": [2.37], "Cl3–Mo(s)": [2.5], "I4–Mo(s)": [2.85], "I5–Mo(s)": [2.85]}, "own_bonds_Å": {"Cl1–Si2": 2.12, "Si2–Cl3": 2.56, "Si2–I4": 2.72, "Si2–I5": 2.72}, "bader_charge_e": -0.79, "bader_charges_e": {"Cl1": -0.72, "Si2": 1.11, "Cl3": -0.57, "I4": -0.3, "I5": -0.3}, "work_function_eV": {"clean": 4.7, "with_it": 4.97}, "d_band_centre_of_the_bonded_atoms_when_clean_eV": -0.28, "largest_move_of_a_slab_atom_Å": 0.2, "wavenumbers_cm-1": "45i 40 44 57 93 97 103 115 123 125 138 209 234 289 455", "structure_Å": "Cl1 0.00 0.00 3.73; Si2 0.94 1.32 2.36; Cl3 2.41 3.40 2.09; I4 3.29 -0.05 2.32; I5 -1.14 3.08 2.33; Si(s) 0.81 1.15 0.00; Mo(s) 2.42 3.43 -0.41; Mo(s) 3.26 0.28 -0.51; Mo(s) -0.82 3.16 -0.51"}}, "run_times": ["a search for a fragment's poses with the learned potential PET-MAD (77 atoms): 606 s on 16 vCPUs (AMD EPYC).", "a search for a step's saddles with the learned potential PET-MAD (77 atoms): 1,264 s on 16 vCPUs (AMD EPYC).", "rev-vdW-DF2 search for a saddle and its ends in our DFT code, with the learned potential PET-MAD choosing the steps (77 atoms): 594 s on 16 vCPUs (AMD EPYC).", "rev-vdW-DF2 relaxation of a slab in our DFT code (72 atoms): 31 s on 16 vCPUs (AMD EPYC).", "rev-vdW-DF2 single point on a slab in our DFT code, with a search for lower electronic states, 3 runs (72 to 77 atoms): 15 to 280 s each on 16 vCPUs (AMD EPYC).", "r²SCAN+rVV10 single point on a slab in our DFT code, with a search for lower electronic states, 2 runs (72 to 77 atoms): 108 to 246 s each on 16 vCPUs (AMD EPYC).", "optB88-vdW single point on a slab in our DFT code, with a search for lower electronic states, 2 runs (72 to 77 atoms): 43 to 92 s each on 16 vCPUs (AMD EPYC).", "RPBE single point on a slab in our DFT code, with a search for lower electronic states, 2 runs (72 to 77 atoms): 35 to 63 s each on 16 vCPUs (AMD EPYC).", "searches for saddles and their ends with a learned potential, and not DFT (77 atoms): 38 s on one shared H100.", "rev-vdW-DF2 force constants of an adsorbate by finite differences in our DFT code (77 atoms): 650 s on 16 vCPUs (AMD EPYC)."]}